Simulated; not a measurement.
{"material": "amorphous Al₀.₉Sc₀.₁O₁.₅ on GaN", "family": "amorphous insulators on GaN and silicon carbide", "design": {"channel": "GaN", "host": "Al", "guest": "Sc", "share": 0.1, "nitrogen": 0}, "what": "one periodic stack of amorphous Al₀.₉Sc₀.₁O₁.₅ and GaN(0001), with two interfaces", "formula": "Al45Ga120Sc5H18N120O84", "method": "Quenched from the melt with the learned potential PET-MAD, and partly relaxed in r²SCAN with the channel's inner planes held. The barriers use this stack's line-up, HSE06 edges for the channel, and dielectric-dependent PBE0 edges for the vibrating glass. The channel is two mirrored halves, whose backs are capped with hydrogen and face each other across a gap.", "check_against_measurements": {"summary": "Barriers for holes were compared with 18 photoemission values from three groups, mostly of simple oxides on GaN. A change of insulator within one group's values was 0.63 eV off, against 1.03 eV for predicting no change, but among the metal oxides alone it was hardly better than predicting no change. Barriers for electrons failed the same check (1.6 eV off, no better than no change), and oxynitrides, the interface's own dipole and the other properties are unchecked.", "properties": {"barrier for holes": {"bar": "missed, with an error in a change of 0.63 eV, where 0.5 was allowed and predicting no change gives 1.03", "least_change_taken_as_resolved": "0.65 eV"}}, "failed": {"barrier for electrons": "an error in a change of 1.63 eV, against a bar of 0.50 and 1.60 for predicting no change"}}, "known_limit": "Against 12 measured cases on GaN and SiC, ten of this method's conduction edges were within about 0.8 eV, as often high as low. MgO's was about 3 eV too low, and that of an oxide of Al and Ti 1.5 eV too high. So a change in the barrier for electrons between insulators was no better than predicting none.", "caveats": ["By our own rule, a cell is partly crystallised if its cations' strongest Bragg peak is over half a perfect crystal's. Glassy ones have 0.15 to 0.4 of it, and some lie between.", "The hybrid's gaps of these glasses can miss those of real films by about 2 eV either way. Silica's is 9.9 eV against a measured 8.9 (Afanas'ev and Stesmans, 2000), and MgO's barriers on GaN are 2.3 eV for holes and 0.1 for electrons, against a measured 1.2 and 2.8 (Supardan and colleagues, 2019)."], "against_photoemission": "This very pair wasn't compared. In the check's Al₂O₃ on GaN, the insulator's conduction edge over the channel's valence edge is 0.13 eV above the median of 3 series of measurements (whose values span 0.8 eV), and the barrier for holes is within 0.1 eV of the median of 2 series of measurements (whose values span 0.8 eV). This design may miss by another amount.", "quench_ps": 13.8, "partly_crystallised": false, "strongest_bragg_peak_of_the_cations": 0.278, "barriers_ev": {"electrons": 2.543, "holes": 1.304}, "r2scan_gap_at_one_k_point_ev": 1.458, "largest_force_left_ev_angstrom": 0.078, "structure_from_learned_potential": {"lattice_angstrom": [[9.567, 5.524, 0.0], [-9.567, 5.524, 0.0], [0.0, 0.0, 45.584]], "sites_fractional": [["Ga", 0.9967, 0.5045, 0.6144], ["Ga", 0.1664, 0.8366, 0.6158], ["Ga", 0.0033, 0.0091, 0.6149], ["Ga", 0.167, 0.3376, 0.6159], ["Ga", 0.3306, 0.6706, 0.6166], ["Ga", 0.3348, 0.1737, 0.6181], ["Ga", 0.4962, 0.5083, 0.6195], ["Ga", 0.6688, 0.8434, 0.6133], ["Ga", 0.4966, 0.9993, 0.6154], ["Ga", 0.6628, 0.3341, 0.6168], ["Ga", 0.8317, 0.6743, 0.6141], ["Ga", 0.8386, 0.1747, 0.6147], ["N", 0.1653, 0.6701, 0.6015], ["N", 0.3322, 0.0046, 0.6026], ["N", 0.1704, 0.1714, 0.6014], ["N", 0.3323, 0.5057, 0.6023], ["N", 0.4977, 0.8345, 0.6011], ["N", 0.5004, 0.3426, 0.6033], ["N", 0.6631, 0.6712, 0.6024], ["N", 0.8369, 0.0081, 0.6001], ["N", 0.6651, 0.1668, 0.6019], ["N", 0.8277, 0.5037, 0.6014], ["N", 0.0023, 0.8403, 0.6013], ["N", 0.0034, 0.3421, 0.6006], ["Ga", 0.1668, 0.6669, 0.5586], ["Ga", 0.3331, 0.0011, 0.5592], ["Ga", 0.1678, 0.1674, 0.5588], ["Ga", 0.3335, 0.5007, 0.5593], ["Ga", 0.4991, 0.8331, 0.5584], ["Ga", 0.5, 0.335, 0.5598], ["Ga", 0.6651, 0.666, 0.5589], ["Ga", 0.8343, 0.0014, 0.5579], ["Ga", 0.6665, 0.1666, 0.5589], ["Ga", 0.8321, 0.4999, 0.5586], ["Ga", 0.0009, 0.8346, 0.5585], ["Ga", 0.0011, 0.3346, 0.5582], ["N", 0.0, 0.5, 0.5445], ["N", 0.1667, 0.8333, 0.5445], ["N", 0.0, 0.0, 0.5445], ["N", 0.1667, 0.3333, 0.5445], ["N", 0.3333, 0.6667, 0.5445], ["N", 0.3333, 0.1667, 0.5445], ["N", 0.5, 0.5, 0.5445], ["N", 0.6667, 0.8333, 0.5445], ["N", 0.5, 0.0, 0.5445], ["N", 0.6667, 0.3333, 0.5445], ["N", 0.8333, 0.6667, 0.5445], ["N", 0.8333, 0.1667, 0.5445], ["Ga", 0.0, 0.5, 0.5016], ["Ga", 0.1667, 0.8333, 0.5016], ["Ga", 0.0, 0.0, 0.5016], ["Ga", 0.1667, 0.3333, 0.5016], ["Ga", 0.3333, 0.6667, 0.5016], ["Ga", 0.3333, 0.1667, 0.5016], ["Ga", 0.5, 0.5, 0.5016], ["Ga", 0.6667, 0.8333, 0.5016], ["Ga", 0.5, 0.0, 0.5016], ["Ga", 0.6667, 0.3333, 0.5016], ["Ga", 0.8333, 0.6667, 0.5016], ["Ga", 0.8333, 0.1667, 0.5016], ["N", 0.1667, 0.6667, 0.4875], ["N", 0.3333, 1.0, 0.4875], ["N", 0.1667, 0.1667, 0.4875], ["N", 0.3333, 0.5, 0.4875], ["N", 0.5, 0.8333, 0.4875], ["N", 0.5, 0.3333, 0.4875], ["N", 0.6667, 0.6667, 0.4875], ["N", 0.8333, 1.0, 0.4875], ["N", 0.6667, 0.1667, 0.4875], ["N", 0.8333, 0.5, 0.4875], ["N", 0.0, 0.8333, 0.4875], ["N", 1.0, 0.3333, 0.4875], ["Ga", 0.1667, 0.6667, 0.4446], ["Ga", 0.3333, 1.0, 0.4446], ["Ga", 0.1667, 0.1667, 0.4446], ["Ga", 0.3333, 0.5, 0.4446], ["Ga", 0.5, 0.8333, 0.4446], ["Ga", 0.5, 0.3333, 0.4446], ["Ga", 0.6667, 0.6667, 0.4446], ["Ga", 0.8333, 1.0, 0.4446], ["Ga", 0.6667, 0.1667, 0.4446], ["Ga", 0.8333, 0.5, 0.4446], ["Ga", 0.0, 0.8333, 0.4446], ["Ga", 1.0, 0.3333, 0.4446], ["N", 0.0, 0.5, 0.4305], ["N", 0.1667, 0.8333, 0.4305], ["N", 0.0, 0.0, 0.4305], ["N", 0.1667, 0.3333, 0.4305], ["N", 0.3333, 0.6667, 0.4305], ["N", 0.3333, 0.1667, 0.4305], ["N", 0.5, 0.5, 0.4305], ["N", 0.6667, 0.8333, 0.4305], ["N", 0.5, 0.0, 0.4305], ["N", 0.6667, 0.3333, 0.4305], ["N", 0.8333, 0.6667, 0.4305], ["N", 0.8333, 0.1667, 0.4305], ["Ga", 0.0, 0.5, 0.3876], ["Ga", 0.1667, 0.8333, 0.3876], ["Ga", 0.0, 0.0, 0.3876], ["Ga", 0.1667, 0.3333, 0.3876], ["Ga", 0.3333, 0.6667, 0.3876], ["Ga", 0.3333, 0.1667, 0.3876], ["Ga", 0.5, 0.5, 0.3876], ["Ga", 0.6667, 0.8333, 0.3876], ["Ga", 0.5, 0.0, 0.3876], ["Ga", 0.6667, 0.3333, 0.3876], ["Ga", 0.8333, 0.6667, 0.3876], ["Ga", 0.8333, 0.1667, 0.3876], ["N", 0.1667, 0.6667, 0.3736], ["N", 0.3333, 1.0, 0.3736], ["N", 0.1667, 0.1667, 0.3736], ["N", 0.3333, 0.5, 0.3736], ["N", 0.5, 0.8333, 0.3736], ["N", 0.5, 0.3333, 0.3736], ["N", 0.6667, 0.6667, 0.3736], ["N", 0.8333, 1.0, 0.3736], ["N", 0.6667, 0.1667, 0.3736], ["N", 0.8333, 0.5, 0.3736], ["N", 0.0, 0.8333, 0.3736], ["N", 1.0, 0.3333, 0.3736], ["H", 0.3333, 1.0, 0.3512], ["H", 0.1667, 0.1667, 0.3512], ["H", 0.3333, 0.5, 0.3512], ["H", 0.5, 0.8333, 0.3512], ["H", 0.6667, 0.6667, 0.3512], ["H", 0.6667, 0.1667, 0.3512], ["H", 0.8333, 0.5, 0.3512], ["H", 0.0, 0.8333, 0.3512], ["H", 1.0, 0.3333, 0.3512], ["Ga", 0.9971, 0.501, 0.0001], ["Ga", 0.1703, 0.8337, 0.0], ["Ga", 0.998, 0.9957, 0.0025], ["Ga", 0.1678, 0.3272, 0.9973], ["Ga", 0.3316, 0.66, 0.0034], ["Ga", 0.3327, 0.1619, 1.0], ["Ga", 0.5012, 0.4971, 0.0008], ["Ga", 0.6676, 0.8308, 0.002], ["Ga", 0.4987, 0.9953, 0.0015], ["Ga", 0.6697, 0.335, 0.9978], ["Ga", 0.8342, 0.6669, 0.0022], ["Ga", 0.834, 0.1668, 0.0015], ["N", 0.1653, 0.6647, 0.0146], ["N", 0.3344, 0.9959, 0.0153], ["N", 0.1658, 0.1633, 0.0142], ["N", 0.3299, 0.4918, 0.0141], ["N", 0.5007, 0.8295, 0.0149], ["N", 0.5024, 0.3287, 0.0134], ["N", 0.6679, 0.6663, 0.0153], ["N", 0.831, 0.9999, 0.0154], ["N", 0.666, 0.1665, 0.0128], ["N", 0.8312, 0.4984, 0.0144], ["N", 0.0039, 0.8321, 0.0145], ["N", 0.0029, 0.3354, 0.0128], ["Ga", 0.166, 0.6667, 0.0573], ["Ga", 0.3331, 0.9995, 0.0574], ["Ga", 0.1672, 0.1671, 0.0569], ["Ga", 0.3324, 0.4976, 0.057], ["Ga", 0.5005, 0.8333, 0.0577], ["Ga", 0.5007, 0.3323, 0.0564], ["Ga", 0.6666, 0.6665, 0.0576], ["Ga", 0.8329, 0.0001, 0.0578], ["Ga", 0.6665, 0.1674, 0.0566], ["Ga", 0.8327, 0.4991, 0.0571], ["Ga", 0.0012, 0.8333, 0.0574], ["Ga", 0.0017, 0.3343, 0.0564], ["N", 0.0, 0.5, 0.071], ["N", 0.1667, 0.8333, 0.071], ["N", 0.0, 0.0, 0.071], ["N", 0.1667, 0.3333, 0.071], ["N", 0.3333, 0.6667, 0.071], ["N", 0.3333, 0.1667, 0.071], ["N", 0.5, 0.5, 0.071], ["N", 0.6667, 0.8333, 0.071], ["N", 0.5, 0.0, 0.071], ["N", 0.6667, 0.3333, 0.071], ["N", 0.8333, 0.6667, 0.071], ["N", 0.8333, 0.1667, 0.071], ["Ga", 0.0, 0.5, 0.1139], ["Ga", 0.1667, 0.8333, 0.1139], ["Ga", 0.0, 0.0, 0.1139], ["Ga", 0.1667, 0.3333, 0.1139], ["Ga", 0.3333, 0.6667, 0.1139], ["Ga", 0.3333, 0.1667, 0.1139], ["Ga", 0.5, 0.5, 0.1139], ["Ga", 0.6667, 0.8333, 0.1139], ["Ga", 0.5, 0.0, 0.1139], ["Ga", 0.6667, 0.3333, 0.1139], ["Ga", 0.8333, 0.6667, 0.1139], ["Ga", 0.8333, 0.1667, 0.1139], ["N", 0.1667, 0.6667, 0.128], ["N", 0.3333, 1.0, 0.128], ["N", 0.1667, 0.1667, 0.128], ["N", 0.3333, 0.5, 0.128], ["N", 0.5, 0.8333, 0.128], ["N", 0.5, 0.3333, 0.128], ["N", 0.6667, 0.6667, 0.128], ["N", 0.8333, 1.0, 0.128], ["N", 0.6667, 0.1667, 0.128], ["N", 0.8333, 0.5, 0.128], ["N", 0.0, 0.8333, 0.128], ["N", 1.0, 0.3333, 0.128], ["Ga", 0.1667, 0.6667, 0.1709], ["Ga", 0.3333, 1.0, 0.1709], ["Ga", 0.1667, 0.1667, 0.1709], ["Ga", 0.3333, 0.5, 0.1709], ["Ga", 0.5, 0.8333, 0.1709], ["Ga", 0.5, 0.3333, 0.1709], ["Ga", 0.6667, 0.6667, 0.1709], ["Ga", 0.8333, 1.0, 0.1709], ["Ga", 0.6667, 0.1667, 0.1709], ["Ga", 0.8333, 0.5, 0.1709], ["Ga", 0.0, 0.8333, 0.1709], ["Ga", 1.0, 0.3333, 0.1709], ["N", 0.0, 0.5, 0.185], ["N", 0.1667, 0.8333, 0.185], ["N", 0.0, 0.0, 0.185], ["N", 0.1667, 0.3333, 0.185], ["N", 0.3333, 0.6667, 0.185], ["N", 0.3333, 0.1667, 0.185], ["N", 0.5, 0.5, 0.185], ["N", 0.6667, 0.8333, 0.185], ["N", 0.5, 0.0, 0.185], ["N", 0.6667, 0.3333, 0.185], ["N", 0.8333, 0.6667, 0.185], ["N", 0.8333, 0.1667, 0.185], ["Ga", 0.0, 0.5, 0.2279], ["Ga", 0.1667, 0.8333, 0.2279], ["Ga", 0.0, 0.0, 0.2279], ["Ga", 0.1667, 0.3333, 0.2279], ["Ga", 0.3333, 0.6667, 0.2279], ["Ga", 0.3333, 0.1667, 0.2279], ["Ga", 0.5, 0.5, 0.2279], ["Ga", 0.6667, 0.8333, 0.2279], ["Ga", 0.5, 0.0, 0.2279], ["Ga", 0.6667, 0.3333, 0.2279], ["Ga", 0.8333, 0.6667, 0.2279], ["Ga", 0.8333, 0.1667, 0.2279], ["N", 0.1667, 0.6667, 0.2419], ["N", 0.3333, 1.0, 0.2419], ["N", 0.1667, 0.1667, 0.2419], ["N", 0.3333, 0.5, 0.2419], ["N", 0.5, 0.8333, 0.2419], ["N", 0.5, 0.3333, 0.2419], ["N", 0.6667, 0.6667, 0.2419], ["N", 0.8333, 1.0, 0.2419], ["N", 0.6667, 0.1667, 0.2419], ["N", 0.8333, 0.5, 0.2419], ["N", 0.0, 0.8333, 0.2419], ["N", 1.0, 0.3333, 0.2419], ["H", 0.3333, 1.0, 0.2643], ["H", 0.1667, 0.1667, 0.2643], ["H", 0.3333, 0.5, 0.2643], ["H", 0.5, 0.8333, 0.2643], ["H", 0.6667, 0.6667, 0.2643], ["H", 0.6667, 0.1667, 0.2643], ["H", 0.8333, 0.5, 0.2643], ["H", 0.0, 0.8333, 0.2643], ["H", 1.0, 0.3333, 0.2643], ["O", 0.4171, 0.3034, 0.9144], ["Al", 0.8402, 0.8607, 0.6698], ["O", 0.3303, 0.6728, 0.9626], ["O", 0.1007, 0.1316, 0.7676], ["O", 0.6486, 0.1547, 0.753], ["O", 0.8758, 0.3411, 0.9051], ["Al", 0.6621, 0.7889, 0.7235], ["Al", 0.3285, 0.5999, 0.8963], ["Al", 0.3532, 0.753, 0.7858], ["O", 0.3014, 0.5012, 0.7055], ["Al", 0.1502, 0.291, 0.786], ["Al", 0.7053, 0.3092, 0.8258], ["Al", 0.9958, 0.5331, 0.7888], ["O", 0.8585, 0.7184, 0.6546], ["O", 0.2066, 0.4, 0.8905], ["Al", 0.8947, 0.1398, 0.8324], ["Al", 0.8121, 0.8158, 0.9449], ["Al", 0.4999, 0.9693, 0.8986], ["O", 0.1863, 0.6312, 0.8024], ["Al", 0.6717, 0.6001, 0.8181], ["Al", 0.1354, 0.6767, 0.8354], ["Al", 0.0427, 0.1981, 0.7353], ["Al", 0.8345, 0.3363, 0.6696], ["O", 0.8505, 0.3608, 0.7078], ["O", 0.6533, 0.0963, 0.6965], ["Sc", 0.4919, 0.1602, 0.6844], ["Al", 0.7256, 0.2033, 0.878], ["O", 0.36, 0.19, 0.658], ["O", 0.6504, 0.305, 0.8647], ["O", 0.5721, 0.0201, 0.8643], ["O", 0.6551, 0.8195, 0.9594], ["O", 0.5489, 0.6428, 0.8039], ["O", 0.7746, 0.0375, 0.8039], ["O", 0.4519, 0.8002, 0.911], ["Sc", 0.4479, 0.2355, 0.8749], ["O", 0.957, 0.5081, 0.6547], ["O", 0.8889, 0.1931, 0.7557], ["Al", 0.4685, 0.9852, 0.8329], ["O", 0.4738, 0.9621, 0.6562], ["Al", 0.5273, 0.4743, 0.9269], ["O", 0.8537, 0.8281, 0.9077], ["O", 0.5907, 0.1362, 0.807], ["O", 0.8174, 0.2361, 0.8457], ["O", 0.964, 0.6624, 0.7059], ["Al", 0.9611, 0.8082, 0.8217], ["Al", 0.2162, 0.5457, 0.7342], ["O", 0.1796, 0.6023, 0.9126], ["Al", 0.0147, 0.5083, 0.893], ["Al", 0.9782, 0.135, 0.9472], ["O", 0.1532, 0.8001, 0.6567], ["Sc", 0.3243, 0.3291, 0.6855], ["O", 0.4827, 0.9634, 0.9606], ["Al", 0.4446, 0.3268, 0.7946], ["O", 0.6854, 0.6222, 0.8584], ["O", 0.0017, 0.5475, 0.9601], ["Al", 0.1737, 0.6646, 0.9471], ["O", 0.1505, 0.1964, 0.7053], ["O", 0.375, 0.1513, 0.7796], ["O", 0.1202, 0.9634, 0.8139], ["O", 0.9402, 0.9725, 0.9633], ["O", 0.6172, 0.4147, 0.8135], ["Al", 0.5055, 0.6092, 0.764], ["Al", 0.5089, 0.5624, 0.8683], ["O", 0.3744, 0.9017, 0.7651], ["O", 0.6358, 0.811, 0.761], ["O", 0.7316, 0.361, 0.9569], ["O", 0.5341, 0.7941, 0.699], ["O", 0.3426, 0.9673, 0.7029], ["Al", 0.9805, 0.9794, 0.8828], ["O", 0.1409, 0.277, 0.9576], ["O", 0.8792, 0.2146, 0.6542], ["O", 0.8016, 0.7765, 0.8084], ["Al", 0.9823, 0.6721, 0.6696], ["Al", 0.1797, 0.0316, 0.7763], ["O", 0.3186, 0.1196, 0.9619], ["Sc", 0.2155, 0.2497, 0.9106], ["O", 0.5077, 0.5004, 0.9625], ["Al", 0.8286, 0.6761, 0.8868], ["O", 0.5809, 0.6081, 0.7272], ["Al", 0.7705, 0.1793, 0.7823], ["O", 0.4899, 0.8539, 0.8113], ["Al", 0.8986, 0.5191, 0.7279], ["Al", 0.3015, 0.8187, 0.6782], ["O", 0.8434, 0.364, 0.7978], ["Al", 0.2118, 0.9835, 0.8484], ["Al", 0.4903, 0.0839, 0.7718], ["O", 0.1405, 0.8963, 0.7534], ["O", 0.0563, 0.2789, 0.8186], ["Al", 0.7758, 0.2493, 0.9362], ["O", 0.6588, 0.1146, 0.9134], ["O", 0.9835, 0.0167, 0.6558], ["O", 0.1975, 0.8298, 0.9583], ["O", 0.9781, 0.655, 0.8153], ["O", 0.8482, 0.1739, 0.9598], ["O", 0.4901, 0.315, 0.7086], ["O", 0.2603, 0.847, 0.8458], ["Al", 0.8369, 0.5435, 0.9389], ["O", 0.4847, 0.4359, 0.7647], ["O", 0.3577, 0.6333, 0.7612], ["Al", 0.3413, 0.9949, 0.9449], ["O", 0.9021, 0.0278, 0.8567], ["O", 0.0084, 0.107, 0.9119], ["O", 0.4114, 0.3846, 0.8589], ["O", 0.9176, 0.1583, 0.706], ["O", 0.3763, 0.0161, 0.9077], ["O", 0.0391, 0.5418, 0.7518], ["Al", 0.6084, 0.9469, 0.6761], ["Al", 0.2501, 0.8599, 0.7333], ["O", 0.1512, 0.3741, 0.7528], ["O", 0.8377, 0.6822, 0.9615], ["Al", 0.021, 0.1781, 0.6749], ["O", 0.9732, 0.8155, 0.8615], ["O", 0.4715, 0.5263, 0.6596], ["O", 0.669, 0.3025, 0.6566], ["O", 0.331, 0.689, 0.6577], ["O", 0.7015, 0.5423, 0.9154], ["O", 0.1662, 0.313, 0.6553], ["O", 0.3015, 0.3407, 0.8074], ["O", 0.48, 0.5809, 0.9064], ["O", 0.078, 0.5336, 0.8579], ["O", 0.9397, 0.6122, 0.9049], ["Sc", 0.2368, 0.4058, 0.8453], ["Al", 0.4178, 0.6267, 0.6811], ["O", 0.1777, 0.0778, 0.8771], ["Al", 0.5911, 0.4533, 0.7332], ["O", 0.8177, 0.8685, 0.7062], ["Al", 0.7866, 0.1872, 0.7233], ["Al", 0.664, 0.8476, 0.7989], ["O", 0.3812, 0.6103, 0.8584], ["O", 0.2415, 0.7118, 0.7143], ["Al", 0.494, 0.8101, 0.9481], ["O", 0.7491, 0.4844, 0.7466], ["O", 0.6969, 0.8792, 0.6537], ["O", 0.3905, 0.0999, 0.8414]]}, "structure_after_r2scan": {"lattice_angstrom": [[9.567, 5.524, 0.0], [-9.567, 5.524, 0.0], [0.0, 0.0, 45.584]], "sites_fractional": [["Ga", 0.9972, 0.5029, 0.6143], ["Ga", 0.1664, 0.8349, 0.6157], ["Ga", 0.0034, 0.0074, 0.6146], ["Ga", 0.1671, 0.3359, 0.6156], ["Ga", 0.3308, 0.6687, 0.6163], ["Ga", 0.3351, 0.1719, 0.6179], ["Ga", 0.4962, 0.5064, 0.6191], ["Ga", 0.6691, 0.8422, 0.6132], ["Ga", 0.497, 0.9976, 0.6153], ["Ga", 0.663, 0.3324, 0.6167], ["Ga", 0.8319, 0.6725, 0.614], ["Ga", 0.8387, 0.1731, 0.6144], ["N", 0.1657, 0.6687, 0.6013], ["N", 0.3325, 0.0027, 0.6025], ["N", 0.1705, 0.1698, 0.6012], ["N", 0.3325, 0.5041, 0.602], ["N", 0.498, 0.833, 0.6009], ["N", 0.5009, 0.3412, 0.6031], ["N", 0.6638, 0.6702, 0.6022], ["N", 0.8373, 0.0069, 0.5999], ["N", 0.6652, 0.1653, 0.6017], ["N", 0.8282, 0.5024, 0.6013], ["N", 0.0026, 0.8387, 0.6012], ["N", 0.0037, 0.341, 0.6004], ["Ga", 0.1669, 0.6667, 0.5587], ["Ga", 0.3331, 0.0009, 0.5592], ["Ga", 0.1678, 0.1672, 0.5588], ["Ga", 0.3334, 0.5006, 0.5593], ["Ga", 0.4992, 0.8331, 0.5584], ["Ga", 0.5001, 0.3349, 0.5599], ["Ga", 0.6652, 0.6659, 0.559], ["Ga", 0.8344, 0.0014, 0.5579], ["Ga", 0.6664, 0.1664, 0.5589], ["Ga", 0.832, 0.4997, 0.5586], ["Ga", 0.001, 0.8345, 0.5585], ["Ga", 0.0012, 0.3346, 0.5582], ["N", 0.0, 0.5, 0.5445], ["N", 0.1667, 0.8333, 0.5445], ["N", 0.0, 0.0, 0.5445], ["N", 0.1667, 0.3333, 0.5445], ["N", 0.3333, 0.6667, 0.5445], ["N", 0.3333, 0.1667, 0.5445], ["N", 0.5, 0.5, 0.5445], ["N", 0.6667, 0.8333, 0.5445], ["N", 0.5, 0.0, 0.5445], ["N", 0.6667, 0.3333, 0.5445], ["N", 0.8333, 0.6667, 0.5445], ["N", 0.8333, 0.1667, 0.5445], ["Ga", 0.0, 0.5, 0.5016], ["Ga", 0.1667, 0.8333, 0.5016], ["Ga", 0.0, 0.0, 0.5016], ["Ga", 0.1667, 0.3333, 0.5016], ["Ga", 0.3333, 0.6667, 0.5016], ["Ga", 0.3333, 0.1667, 0.5016], ["Ga", 0.5, 0.5, 0.5016], ["Ga", 0.6667, 0.8333, 0.5016], ["Ga", 0.5, 0.0, 0.5016], ["Ga", 0.6667, 0.3333, 0.5016], ["Ga", 0.8333, 0.6667, 0.5016], ["Ga", 0.8333, 0.1667, 0.5016], ["N", 0.1667, 0.6667, 0.4875], ["N", 0.3333, 1.0, 0.4875], ["N", 0.1667, 0.1667, 0.4875], ["N", 0.3333, 0.5, 0.4875], ["N", 0.5, 0.8333, 0.4875], ["N", 0.5, 0.3333, 0.4875], ["N", 0.6667, 0.6667, 0.4875], ["N", 0.8333, 1.0, 0.4875], ["N", 0.6667, 0.1667, 0.4875], ["N", 0.8333, 0.5, 0.4875], ["N", 0.0, 0.8333, 0.4875], ["N", 1.0, 0.3333, 0.4875], ["Ga", 0.1667, 0.6667, 0.4446], ["Ga", 0.3333, 1.0, 0.4446], ["Ga", 0.1667, 0.1667, 0.4446], ["Ga", 0.3333, 0.5, 0.4446], ["Ga", 0.5, 0.8333, 0.4446], ["Ga", 0.5, 0.3333, 0.4446], ["Ga", 0.6667, 0.6667, 0.4446], ["Ga", 0.8333, 1.0, 0.4446], ["Ga", 0.6667, 0.1667, 0.4446], ["Ga", 0.8333, 0.5, 0.4446], ["Ga", 0.0, 0.8333, 0.4446], ["Ga", 1.0, 0.3333, 0.4446], ["N", 0.0, 0.5, 0.4305], ["N", 0.1667, 0.8333, 0.4305], ["N", 0.0, 0.0, 0.4305], ["N", 0.1667, 0.3333, 0.4305], ["N", 0.3333, 0.6667, 0.4305], ["N", 0.3333, 0.1667, 0.4305], ["N", 0.5, 0.5, 0.4305], ["N", 0.6667, 0.8333, 0.4305], ["N", 0.5, 0.0, 0.4305], ["N", 0.6667, 0.3333, 0.4305], ["N", 0.8333, 0.6667, 0.4305], ["N", 0.8333, 0.1667, 0.4305], ["Ga", 0.0, 0.5, 0.3876], ["Ga", 0.1667, 0.8333, 0.3876], ["Ga", 0.0, 0.0, 0.3876], ["Ga", 0.1667, 0.3333, 0.3876], ["Ga", 0.3333, 0.6667, 0.3876], ["Ga", 0.3333, 0.1667, 0.3876], ["Ga", 0.5, 0.5, 0.3876], ["Ga", 0.6667, 0.8333, 0.3876], ["Ga", 0.5, 0.0, 0.3876], ["Ga", 0.6667, 0.3333, 0.3876], ["Ga", 0.8333, 0.6667, 0.3876], ["Ga", 0.8333, 0.1667, 0.3876], ["N", 0.1667, 0.6667, 0.3736], ["N", 0.3333, 1.0, 0.3736], ["N", 0.1667, 0.1667, 0.3736], ["N", 0.3333, 0.5, 0.3736], ["N", 0.5, 0.8333, 0.3736], ["N", 0.5, 0.3333, 0.3736], ["N", 0.6667, 0.6667, 0.3736], ["N", 0.8333, 1.0, 0.3736], ["N", 0.6667, 0.1667, 0.3736], ["N", 0.8333, 0.5, 0.3736], ["N", 0.0, 0.8333, 0.3736], ["N", 1.0, 0.3333, 0.3736], ["H", 0.3333, 1.0, 0.3512], ["H", 0.1667, 0.1667, 0.3512], ["H", 0.3333, 0.5, 0.3512], ["H", 0.5, 0.8333, 0.3512], ["H", 0.6667, 0.6667, 0.3512], ["H", 0.6667, 0.1667, 0.3512], ["H", 0.8333, 0.5, 0.3512], ["H", 0.0, 0.8333, 0.3512], ["H", 1.0, 0.3333, 0.3512], ["Ga", 0.9969, 0.5001, 0.9997], ["Ga", 0.1701, 0.8323, 0.9996], ["Ga", 0.9977, 0.9943, 0.0019], ["Ga", 0.1671, 0.3254, 0.9968], ["Ga", 0.3313, 0.659, 0.003], ["Ga", 0.3325, 0.1609, 0.9992], ["Ga", 0.5012, 0.4961, 0.0002], ["Ga", 0.6677, 0.83, 0.0014], ["Ga", 0.4983, 0.9941, 0.001], ["Ga", 0.6697, 0.3339, 0.9973], ["Ga", 0.8338, 0.6654, 0.0016], ["Ga", 0.8339, 0.1657, 0.0008], ["N", 0.1653, 0.6639, 0.0145], ["N", 0.3341, 0.9947, 0.015], ["N", 0.1656, 0.1618, 0.0139], ["N", 0.3299, 0.4908, 0.0137], ["N", 0.5009, 0.8285, 0.0147], ["N", 0.5022, 0.3277, 0.0132], ["N", 0.6678, 0.6655, 0.015], ["N", 0.8312, 0.999, 0.0151], ["N", 0.6661, 0.1654, 0.0125], ["N", 0.831, 0.4973, 0.0142], ["N", 0.0036, 0.831, 0.0142], ["N", 0.0025, 0.3343, 0.0126], ["Ga", 0.166, 0.6667, 0.0571], ["Ga", 0.3331, 0.9995, 0.0571], ["Ga", 0.1672, 0.1669, 0.0566], ["Ga", 0.3323, 0.4974, 0.0567], ["Ga", 0.5005, 0.8332, 0.0575], ["Ga", 0.5007, 0.3321, 0.0562], ["Ga", 0.6665, 0.6664, 0.0574], ["Ga", 0.8328, 0.0, 0.0576], ["Ga", 0.6664, 0.1673, 0.0564], ["Ga", 0.8326, 0.4991, 0.057], ["Ga", 0.0011, 0.8332, 0.0572], ["Ga", 0.0017, 0.3342, 0.0562], ["N", 0.0, 0.5, 0.071], ["N", 0.1667, 0.8333, 0.071], ["N", 0.0, 0.0, 0.071], ["N", 0.1667, 0.3333, 0.071], ["N", 0.3333, 0.6667, 0.071], ["N", 0.3333, 0.1667, 0.071], ["N", 0.5, 0.5, 0.071], ["N", 0.6667, 0.8333, 0.071], ["N", 0.5, 0.0, 0.071], ["N", 0.6667, 0.3333, 0.071], ["N", 0.8333, 0.6667, 0.071], ["N", 0.8333, 0.1667, 0.071], ["Ga", 0.0, 0.5, 0.1139], ["Ga", 0.1667, 0.8333, 0.1139], ["Ga", 0.0, 0.0, 0.1139], ["Ga", 0.1667, 0.3333, 0.1139], ["Ga", 0.3333, 0.6667, 0.1139], ["Ga", 0.3333, 0.1667, 0.1139], ["Ga", 0.5, 0.5, 0.1139], ["Ga", 0.6667, 0.8333, 0.1139], ["Ga", 0.5, 0.0, 0.1139], ["Ga", 0.6667, 0.3333, 0.1139], ["Ga", 0.8333, 0.6667, 0.1139], ["Ga", 0.8333, 0.1667, 0.1139], ["N", 0.1667, 0.6667, 0.128], ["N", 0.3333, 1.0, 0.128], ["N", 0.1667, 0.1667, 0.128], ["N", 0.3333, 0.5, 0.128], ["N", 0.5, 0.8333, 0.128], ["N", 0.5, 0.3333, 0.128], ["N", 0.6667, 0.6667, 0.128], ["N", 0.8333, 1.0, 0.128], ["N", 0.6667, 0.1667, 0.128], ["N", 0.8333, 0.5, 0.128], ["N", 0.0, 0.8333, 0.128], ["N", 1.0, 0.3333, 0.128], ["Ga", 0.1667, 0.6667, 0.1709], ["Ga", 0.3333, 1.0, 0.1709], ["Ga", 0.1667, 0.1667, 0.1709], ["Ga", 0.3333, 0.5, 0.1709], ["Ga", 0.5, 0.8333, 0.1709], ["Ga", 0.5, 0.3333, 0.1709], ["Ga", 0.6667, 0.6667, 0.1709], ["Ga", 0.8333, 1.0, 0.1709], ["Ga", 0.6667, 0.1667, 0.1709], ["Ga", 0.8333, 0.5, 0.1709], ["Ga", 0.0, 0.8333, 0.1709], ["Ga", 1.0, 0.3333, 0.1709], ["N", 0.0, 0.5, 0.185], ["N", 0.1667, 0.8333, 0.185], ["N", 0.0, 0.0, 0.185], ["N", 0.1667, 0.3333, 0.185], ["N", 0.3333, 0.6667, 0.185], ["N", 0.3333, 0.1667, 0.185], ["N", 0.5, 0.5, 0.185], ["N", 0.6667, 0.8333, 0.185], ["N", 0.5, 0.0, 0.185], ["N", 0.6667, 0.3333, 0.185], ["N", 0.8333, 0.6667, 0.185], ["N", 0.8333, 0.1667, 0.185], ["Ga", 0.0, 0.5, 0.2279], ["Ga", 0.1667, 0.8333, 0.2279], ["Ga", 0.0, 0.0, 0.2279], ["Ga", 0.1667, 0.3333, 0.2279], ["Ga", 0.3333, 0.6667, 0.2279], ["Ga", 0.3333, 0.1667, 0.2279], ["Ga", 0.5, 0.5, 0.2279], ["Ga", 0.6667, 0.8333, 0.2279], ["Ga", 0.5, 0.0, 0.2279], ["Ga", 0.6667, 0.3333, 0.2279], ["Ga", 0.8333, 0.6667, 0.2279], ["Ga", 0.8333, 0.1667, 0.2279], ["N", 0.1667, 0.6667, 0.2419], ["N", 0.3333, 1.0, 0.2419], ["N", 0.1667, 0.1667, 0.2419], ["N", 0.3333, 0.5, 0.2419], ["N", 0.5, 0.8333, 0.2419], ["N", 0.5, 0.3333, 0.2419], ["N", 0.6667, 0.6667, 0.2419], ["N", 0.8333, 1.0, 0.2419], ["N", 0.6667, 0.1667, 0.2419], ["N", 0.8333, 0.5, 0.2419], ["N", 0.0, 0.8333, 0.2419], ["N", 1.0, 0.3333, 0.2419], ["H", 0.3333, 1.0, 0.2643], ["H", 0.1667, 0.1667, 0.2643], ["H", 0.3333, 0.5, 0.2643], ["H", 0.5, 0.8333, 0.2643], ["H", 0.6667, 0.6667, 0.2643], ["H", 0.6667, 0.1667, 0.2643], ["H", 0.8333, 0.5, 0.2643], ["H", 0.0, 0.8333, 0.2643], ["H", 1.0, 0.3333, 0.2643], ["O", 0.4179, 0.3006, 0.9131], ["Al", 0.8402, 0.8585, 0.6699], ["O", 0.3292, 0.6707, 0.9622], ["O", 0.0982, 0.1236, 0.7668], ["O", 0.6465, 0.1466, 0.7524], ["O", 0.8752, 0.3369, 0.9046], ["Al", 0.6612, 0.7826, 0.7235], ["Al", 0.3252, 0.5917, 0.8959], ["Al", 0.3543, 0.7467, 0.7856], ["O", 0.2983, 0.4949, 0.7049], ["Al", 0.1475, 0.2823, 0.7855], ["Al", 0.7059, 0.3041, 0.8249], ["Al", 0.9973, 0.5259, 0.7888], ["O", 0.8589, 0.7167, 0.6544], ["O", 0.2078, 0.3933, 0.8896], ["Al", 0.8935, 0.1325, 0.8321], ["Al", 0.8108, 0.8125, 0.9444], ["Al", 0.4973, 0.9652, 0.898], ["O", 0.1877, 0.6228, 0.8024], ["Al", 0.6709, 0.5934, 0.8179], ["Al", 0.1384, 0.6738, 0.8349], ["Al", 0.0407, 0.1917, 0.7348], ["Al", 0.8349, 0.3334, 0.6696], ["O", 0.85, 0.3569, 0.7077], ["O", 0.6534, 0.0929, 0.6959], ["Sc", 0.4917, 0.155, 0.6844], ["Al", 0.7246, 0.1983, 0.8773], ["O", 0.3612, 0.1862, 0.6576], ["O", 0.653, 0.3025, 0.8637], ["O", 0.5701, 0.0164, 0.8638], ["O", 0.6538, 0.8168, 0.9589], ["O", 0.5475, 0.6358, 0.8039], ["O", 0.7746, 0.0312, 0.8033], ["O", 0.4507, 0.7968, 0.9106], ["Sc", 0.4526, 0.2408, 0.8729], ["O", 0.956, 0.5056, 0.6544], ["O", 0.8872, 0.186, 0.7552], ["Al", 0.4672, 0.9802, 0.8322], ["O", 0.4732, 0.9578, 0.6559], ["Al", 0.5268, 0.4704, 0.9262], ["O", 0.8529, 0.8242, 0.9072], ["O", 0.5902, 0.1308, 0.8064], ["O", 0.8167, 0.2291, 0.8452], ["O", 0.9624, 0.6571, 0.7058], ["Al", 0.961, 0.8019, 0.8214], ["Al", 0.2152, 0.5392, 0.7342], ["O", 0.178, 0.5951, 0.9126], ["Al", 0.0134, 0.5043, 0.8927], ["Al", 0.9765, 0.1314, 0.9465], ["O", 0.1523, 0.7957, 0.6564], ["Sc", 0.3243, 0.3244, 0.6856], ["O", 0.4811, 0.9604, 0.9603], ["Al", 0.4434, 0.3193, 0.7942], ["O", 0.6854, 0.6186, 0.8581], ["O", 0.001, 0.5456, 0.9598], ["Al", 0.1724, 0.6618, 0.9466], ["O", 0.1492, 0.1909, 0.7047], ["O", 0.3737, 0.1446, 0.7786], ["O", 0.1194, 0.9585, 0.8134], ["O", 0.9393, 0.9692, 0.9627], ["O", 0.6171, 0.4086, 0.8127], ["Al", 0.505, 0.6028, 0.7639], ["Al", 0.5097, 0.564, 0.8677], ["O", 0.3742, 0.8945, 0.7647], ["O", 0.6348, 0.8036, 0.7609], ["O", 0.7309, 0.3582, 0.9564], ["O", 0.5337, 0.7886, 0.6987], ["O", 0.342, 0.9615, 0.7026], ["Al", 0.9794, 0.9734, 0.8821], ["O", 0.1385, 0.2729, 0.9573], ["O", 0.8812, 0.2142, 0.6536], ["O", 0.8015, 0.7683, 0.8077], ["Al", 0.9815, 0.6688, 0.6697], ["Al", 0.1779, 0.0245, 0.7757], ["O", 0.3189, 0.1184, 0.9611], ["Sc", 0.2146, 0.2424, 0.9101], ["O", 0.506, 0.4953, 0.9619], ["Al", 0.8287, 0.6727, 0.8863], ["O", 0.5791, 0.6015, 0.7267], ["Al", 0.7689, 0.172, 0.7819], ["O", 0.4912, 0.8495, 0.8108], ["Al", 0.8984, 0.5148, 0.7281], ["Al", 0.2994, 0.8127, 0.6782], ["O", 0.8435, 0.3578, 0.797], ["Al", 0.2139, 0.9826, 0.8476], ["Al", 0.4892, 0.0771, 0.7714], ["O", 0.1394, 0.8899, 0.7527], ["O", 0.0554, 0.272, 0.8184], ["Al", 0.7737, 0.2456, 0.9356], ["O", 0.6559, 0.1116, 0.9128], ["O", 0.9823, 0.0137, 0.6553], ["O", 0.1963, 0.827, 0.958], ["O", 0.9819, 0.6513, 0.8145], ["O", 0.8463, 0.1699, 0.9592], ["O", 0.4898, 0.3105, 0.7082], ["O", 0.2636, 0.8466, 0.8439], ["Al", 0.8362, 0.5407, 0.9385], ["O", 0.483, 0.4289, 0.7643], ["O", 0.3574, 0.6269, 0.7609], ["Al", 0.3398, 0.9919, 0.9443], ["O", 0.899, 0.0185, 0.856], ["O", 0.0057, 0.1022, 0.9112], ["O", 0.4158, 0.3878, 0.8571], ["O", 0.9171, 0.1555, 0.7052], ["O", 0.3709, 0.007, 0.9072], ["O", 0.0395, 0.5369, 0.7517], ["Al", 0.6069, 0.9418, 0.6762], ["Al", 0.2499, 0.8536, 0.7332], ["O", 0.1497, 0.3668, 0.7524], ["O", 0.8361, 0.6789, 0.961], ["Al", 0.0217, 0.1754, 0.6746], ["O", 0.9717, 0.809, 0.8612], ["O", 0.4703, 0.523, 0.659], ["O", 0.6694, 0.2986, 0.6563], ["O", 0.3308, 0.685, 0.6573], ["O", 0.7011, 0.5386, 0.9149], ["O", 0.1668, 0.3088, 0.6548], ["O", 0.2993, 0.3323, 0.8067], ["O", 0.4789, 0.5768, 0.9058], ["O", 0.0784, 0.5325, 0.8578], ["O", 0.9401, 0.6089, 0.9047], ["Sc", 0.2378, 0.4025, 0.8441], ["Al", 0.4157, 0.6214, 0.681], ["O", 0.1752, 0.0734, 0.8762], ["Al", 0.5897, 0.4473, 0.7331], ["O", 0.8167, 0.864, 0.7062], ["Al", 0.7854, 0.1822, 0.723], ["Al", 0.6642, 0.8415, 0.7988], ["O", 0.3791, 0.6082, 0.8581], ["O", 0.2405, 0.7058, 0.7138], ["Al", 0.4927, 0.8075, 0.9476], ["O", 0.748, 0.4792, 0.7462], ["O", 0.6973, 0.8778, 0.6534], ["O", 0.3915, 0.1006, 0.8405]]}, "definitions": "The barrier for holes is the channel's valence edge less the insulator's, and that for electrons is the insulator's conduction edge less the channel's. By our own rule, the glass's valence edge passes over one filled level for every 20 anions, which in oxides usually puts it 0.2 to 0.7 eV under the highest, and with nitrogen can put it further. Its conduction edge passes over up to as many empty levels that are spread over fewer than ten atoms.", "run_times": ["r²SCAN and HSE06 on the channel's crystal (4 atoms): 11 s on 16 vCPUs (Intel Xeon).", "melt, quench and vibrations of the glass with PET-MAD, 6 runs (125 atoms): 1,288 to 2,532 s each on 4 vCPUs (AMD EPYC, Intel Xeon).", "r²SCAN relaxation of the glass in the DFT code, 6 runs (125 atoms): 91 to 264 s each on 16 vCPUs (AMD EPYC).", "levels of the glass in the DFT code, once with HSE06 and twice with dielectric-dependent PBE0, 6 runs (125 atoms): 146 to 462 s each on 16 vCPUs (AMD EPYC, Intel Xeon).", "melt and quench of the insulator on the channel with PET-MAD, 10 runs (302 atoms): 1,386 to 2,720 s each on 16 vCPUs (AMD EPYC).", "r²SCAN relaxation of the stack in the DFT code, 10 runs (392 atoms): 270 to 1,560 s each on 16 vCPUs (AMD EPYC, Intel Xeon)."]}